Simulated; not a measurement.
{"formula": "Zn2BeO3", "space_group": "Imm2", "property": "point defect", "of": {"defect": "Zn on Be's site"}, "method": {"name": "r²SCAN supercell at one k-point, searched from several starting structures in PBEsol, corrected for its size, and set against HSE06's band edges", "program": "VASP 6.6.1, with our DFT code for the band edges and the permittivity, and pydefect 0.10.1 for the correction", "known_error": "This sort of defect wasn't checked systematically, but donors' levels deeper than 0.1 eV were 0.4 eV from measured ones on average, and anion vacancies' 0.6 eV; formation energies were 0.5 eV off for Schottky and Frenkel pairs, nearly all in halides, and a like calculation of neutral oxygen vacancies was 0.8 eV off."}, "notes": ["Charges from +2 to −2 were calculated, in a supercell of 96 atoms whose images lie 10.6 Å apart. There, at one mean-value k-point, away from Γ, VASP relaxed 16 defect structures with PBEsol, and then, with r²SCAN, the best at each charge that the defect held. A relaxation stops, often at its first step in the second functional, once it is predicted to gain under 4 meV more in the first or 8 meV in the second, and that gain is counted. One that runs out of steps may have up to 50 meV left. The size correction (after Kumagai and Oba) uses a static permittivity of 8.0 to 10.5 by axis.", "An electron that might trap itself beside it wasn't sought. Only the nearest neighbours are listed, so longer bonds may be left out. HSE06 often makes so wide a gap too narrow, by a few tenths of an eV or, in the widest, by over 2 eV, so levels may lie further from one edge or both than is given, and one just inside the true gap may be missed. The edges' error also passes into the formation energies of charged states, and of those with a shallow or localised carrier.", "The remaining notes are on the crystal's structure and ground state.", "The gap of an oxide of Zn, Cd, In or tetravalent Sn in r²SCAN is often half the real one."], "caution": "Some of these results are doubtful; see the notes after them.", "values": {"host_band_gap_eV": 3.57, "stable_charges": [0], "transition_levels": [], "formation_energy_with_fermi_level_at_valence_band_top_eV": {"0": -0.01}, "formation_energy_with_fermi_level_in_mid_gap_eV": -0.01, "growth_for_these_energies": {"favours_the_defect": "most", "chemical_potentials_from_elements_at_0_K_eV": {"Zn": 0.0, "Be": -2.68}, "in_equilibrium_with": ["the phases into which the crystal would decompose, in its place", "solid BeO from the Materials Project", "solid ZnO from the Materials Project"]}}, "structure": {"cell": {"a": 2.985, "b": 9.104, "c": 4.371}, "sites": [["Zn", "4d", 0, 0.3382, 0], ["Be", "2a", 0, 0, 0.0028], ["O", "2b", 0, 0.5, 0.298], ["O", "4d", 0, 0.1483, 0.2114]], "relaxed_in": "r²SCAN", "starting_structure": "a calculated one from the Alexandria database"}, "ground_state": {"method": "r²SCAN", "program": "our DFT code", "energy_above_hull_meV_per_atom": 64, "magnetic_order": "none"}, "notes_on_the_results": {"notes": ["Aligned by the mean electrostatic potential, HSE06's valence-band top lies 0.93 eV below r²SCAN's, and its conduction-band bottom 0.32 eV above r²SCAN's, whose gap is 2.33 eV with the supercell's settings. Unless it is said below, a deep level stays put while those edges move, so its depth changes by that edge's shift.", "The defect is neutral at every Fermi level, with no level in the gap.", "At a charge of 0, it has 4 O at 1.92 to 1.98 Å, where Be had 4 O at 1.63 to 1.74 Å.", "These energies put the crystal 64 meV per atom above its competing phases of other formulas, so it is taken as level with them, which narrows the chemical potentials' range or fixes them.", "With the Fermi level at the valence-band top, the formation energy is 1.65 eV at a charge of +2. By these runs that charge is never stable, and in a larger cell the defect may not keep it.", "O₂ is taken as no richer than at 1000 K and 1 bar, and all else is at 0 K. No growth is in equilibrium with so unstable a crystal. Its own atoms' chemical potentials are on average 0.06 eV higher than those that are used, and one element's may be many times that, which would shift the formation energies, but not the levels."]}, "run_times": {"this_property": ["Our DFT code, r²SCAN single point (6 atoms, 144 k-points): 5 s on 4 vCPUs (Intel Xeon 6975P-C).", "Our DFT code, HSE06 single point (6 atoms, 144 k-points): 10 s on 16 vCPUs (AMD EPYC).", "Our DFT code, r²SCAN single point with band energies (6 atoms, 384 k-points, bands at 4 k-points): 4 s on 4 vCPUs (AMD EPYC).", "Our DFT code, r²SCAN DFPT Γ-point phonons, permittivity and Born charges with their ground state (6 atoms, 243 k-points, further k-points of its own for the field's response): 36 s on 4 vCPUs (Intel Xeon 6975P-C).", "pydefect, finite-size charge corrections, 19 runs: 2 to 3 s each on 4 vCPUs (AMD EPYC), summing to 52 s.", "Its runs, timed or not, include those on the perfect crystal, and any on an element, but not those behind its hull of competing phases."]}}